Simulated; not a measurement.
{"formula": "UTeO5", "space_group": "Pbcm", "property": "spin–orbit splittings at the band edges", "method": {"name": "r²SCAN with spin–orbit coupling", "program": "dft", "known_error": "In our tests on 11 semiconductors with no atom heavier than tellurium, r²SCAN's split-off energies were typically 5% under the measured ones (in Carrier and Wei, arXiv:cond-mat/0403409), while its gaps are usually too narrow, and its spin splittings have had only one test against measurement (Sakano et al., arXiv:1205.3005)."}, "notes": ["The bands, and so the gap, were made self-consistent with spin–orbit coupling, with no atom moved.", "The crystal has an inversion, which with time reversal keeps every level twofold, so no band's spins are split.", "Coordinates of k are in the reciprocal axes of the conventional cell.", "The remaining notes are on the crystal's structure and ground state.", "The crystal's relaxation began in space group Pca2_1 with 28 atoms in the primitive cell, and ended within 0.03 Å of the higher symmetry of space group Pbcm.", "Where empty 5f levels set the gap, that in r²SCAN+rVV10 can be far narrower than a hybrid functional's, and we haven't tested it against measurement.", "With spin–orbit coupling a gap in r²SCAN+rVV10 is usually too narrow, so it needn't be nearer the real one than the gap without."], "caution": "The crystal's structure or ground state is in some doubt; see the notes after the results.", "values": {"r²SCAN_gap_without_the_coupling_eV": 2.3, "r²SCAN_gap_with_the_coupling_eV": 1.94, "valence_top_at": "zone-boundary point k = (0.5, 0, 0)", "conduction_bottom_at": "Γ", "valence_spin_splitting_meV": 0, "valence_spin_splitting_coefficient_α_eV_Å": 0, "conduction_spin_splitting_meV": 0, "conduction_spin_splitting_coefficient_α_eV_Å": 0}, "structure": {"cell": {"a": 5.278, "b": 9.28, "c": 7.945}, "sites": [["U", "4a", 0, 0, 0], ["Te", "4d", 0.376, 0.2444, 0.25], ["O", "4c", 0.2453, 0.25, 0], ["O", "4d", 0.0783, 0.1262, 0.25], ["O", "4d", 0.2203, 0.4265, 0.25], ["O", "8e", 0.2823, 0.5983, 0.5533]], "relaxed_in": "r²SCAN+rVV10", "starting_structure": "a calculated one from the Materials Project"}, "ground_state": {"method": "r²SCAN+rVV10", "program": "dft", "energy_above_hull_meV_per_atom": 0, "magnetic_order": "none"}, "notes_on_the_results": {"notes": ["Without the coupling, neither edge is a threefold level that lies clear of the other bands, so no split-off energy is given.", "The remaining notes are on the crystal's structure and ground state.", "The crystal's relaxation moved far from the starting structure."]}, "run_times": {"this_property": ["r²SCAN single point (28 atoms, 24 k-points): 22 s on 4 vCPUs (AMD EPYC).", "r²SCAN single point (28 atoms, 108 k-points): 27 s on 16 vCPUs (AMD EPYC).", "r²SCAN single point with band energies (28 atoms, 24 k-points, bands at 54 k-points): 24 s on 16 vCPUs (AMD EPYC).", "r²SCAN single point with band energies (28 atoms, 24 k-points, bands at 8 k-points): 36 s on 4 vCPUs (AMD EPYC).", "r²SCAN+SOC single point with band energies (28 atoms, 24 k-points, with a search for the band edges over many further k-points): 36 s on 16 vCPUs (AMD EPYC).", "Together these used 27 vCPU-minutes."]}}